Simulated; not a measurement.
{"formula": "AgAlP2S6", "space_group": "C2", "property": "band gap", "method": {"name": "HSE06, without phonons or spin–orbit coupling, but for the values that name the coupling", "program": "dft", "known_error": "In our tests on 80 compounds of Cu or Ag, HSE06 missed the measured gap by 0.35 eV on average, and was usually too narrow."}, "notes": ["Coordinates of k are in the reciprocal axes of the conventional cell."], "structure": {"cell": {"a": 6.016, "b": 10.429, "c": 6.762, "beta": 106.75}, "sites": [["Ag", "2a", 0, 0, 0], ["Al", "2a", 0, 0.666, 0], ["P", "4c", 0.0554, 0.3334, 0.1697], ["S", "4c", 0.2134, 0.506, 0.2516], ["S", "4c", 0.2265, 0.6803, 0.7514], ["S", "4c", 0.2549, 0.8131, 0.249]], "relaxed_in": "r²SCAN+rVV10", "starting_structure": "a calculated one, made by putting other elements into a structure from the Materials Project or the Crystallography Open Database and relaxing it with the learned potential PET-OMat"}, "values": {"band_gap_eV": 2.82, "gap_type": "indirect", "valence_top_at": "zone-boundary point k = (0, 1, 0)", "conduction_bottom_at": "Γ", "least_direct_gap_eV": 3.17, "least_direct_gap_at": "Γ", "band_gap_with_spin_orbit_eV": 2.82}, "ground_state": {"method": "r²SCAN+rVV10", "program": "dft", "energy_above_hull_meV_per_atom": 0, "band_gap_eV": 2.16, "magnetic_order": "none"}, "notes_on_the_results": {"notes": ["Spin–orbit coupling doesn't change the gap in r²SCAN on this structure, and so is taken not to change HSE06's."]}, "run_times": {"this_property": ["HSE06 single point with band energies (10 atoms, 48 k-points, bands at 7 k-points): 24 s on 16 vCPUs (AMD EPYC).", "r²SCAN single point, 2 runs (10 atoms): 9 s (48 k-points) and 16 s (180 k-points) on 4 vCPUs (AMD EPYC).", "r²SCAN single point with band energies (10 atoms, 48 k-points, bands at 118 k-points): 10 s on 16 vCPUs (AMD EPYC).", "r²SCAN single point with band energies (10 atoms, 48 k-points, bands at 20 k-points): 10 s on 4 vCPUs (AMD EPYC).", "r²SCAN+SOC single point with band energies (10 atoms, 48 k-points, with a search for the band edges over many further k-points): 17 s on 16 vCPUs (AMD EPYC).", "Together these used 16 vCPU-minutes.", "Of these, the runs added for a study of the band edges with spin–orbit coupling (methods run: r²SCAN, r²SCAN+SOC) used 9.5 vCPU-minutes.", "A calculation may also rest on runs that weren't added for it."]}}